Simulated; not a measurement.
{"formula": "Sr5As3H", "space_group": "P6_3/mcm", "property": "refractive index and optical absorption", "method": {"name": "r²SCAN+rVV10 by independent particles, moved to HSE06's gap, without excitons, local fields, phonons or spin–orbit coupling", "program": "dft", "known_error": "In our tests on 54 crystals with direct gaps over 1.2 eV, it missed the refractive index measured below the gap by 3% on average, while Abbe numbers were about a quarter too high, and absorption near the edge was often only half the measured."}, "notes": ["The onsets share the error of HSE06's gap. In our tests on 150 semiconductors to which it gave 1 to 4 eV, HSE06 missed the measured gap by 0.3 eV on average, and was up to about 1 eV too narrow in ionic ones."], "caution": "Some of these results are doubtful; see the notes after them.", "values": {"refractive_index_at_long_wavelengths": 2.79, "electronic_permittivity": 7.8, "refractive_index_at_589_nm": 3.3, "refractive_index_at_589_nm_by_polarisation": {"across c": 3.39, "along c": 3.12}, "birefringence_at_long_wavelengths": 0.035, "birefringence_at_589_nm": 0.276, "abbe_number": null, "onset_of_direct_absorption_at_1_per_μm_eV": 1.77, "onset_above_band_gap_eV": 0.53, "onset_of_direct_absorption_at_10_per_μm_eV": 2.51, "direct_absorption_at_589_nm_per_μm": 2.3, "efficiency_of_an_ideal_solar_cell_0.5_μm_thick_by_direct_absorption_percent": 20.0}, "structure": {"cell": {"a": 8.932, "c": 7.053}, "sites": [["Sr", "4d", "1/3", "2/3", 0], ["Sr", "6g", 0.249, 0, 0.25], ["As", "6g", 0.6083, 0, 0.25], ["H", "2b", 0, 0, 0]], "relaxed_in": "r²SCAN+rVV10", "starting_structure": "a measured one from the Crystallography Open Database"}, "ground_state": {"method": "r²SCAN+rVV10", "program": "dft", "energy_above_hull_meV_per_atom": 0, "magnetic_order": "none"}, "notes_on_the_results": {"notes": ["Every transition is moved up by 0.21 eV, which makes the least direct gap 1.31 eV, as in HSE06. The band gap in HSE06 is 1.25 eV, and without phonons nothing is absorbed between the two.", "The transition across r²SCAN+rVV10's least direct gap, at Γ, is weak: its Kane energy 2|p|²/m is 0.22 eV, as a mean over polarisations (0.00 across c and 0.65 along c). The first transition at that point whose mean Kane energy is 1 eV or more lies 0.84 eV higher.", "Direct absorption that is under 1 per μm, but can still matter in a thick piece, begins at the least direct gap of 1.31 eV.", "Some polarisation reaches 1 per μm at 1.58 eV, and at 2.15 eV all of them do, a spread of 0.57 eV. By axis, it is first reached at 2.15 eV across c and 1.58 eV along c.", "Up to 8 eV, the mean ε₂, smoothed, has peaks of 12 at 3.0 eV and 11 at 3.9 eV.", "Light of 589 nm lies above the direct gap, so the index there is the real part of a complex one, which we haven't tested and which can change fast with the wavelength. The mean index rises by 0.6151 from 656 to 486 nm, for an Abbe number of 3.8, which doesn't count, since the crystal absorbs at or near those wavelengths.", "Sunlight (AM1.5G) offers 37.8 mA/cm² above the band gap of 1.25 eV, of which a film 500 nm thick on a mirror, with no reflection at its front, absorbs 23.2 by direct transitions. With only the radiative loss of a perfect absorber with that gap, a film's efficiency would be 20.0%.", "The remaining notes are on the crystal's structure and ground state.", "At its size, the gap in r²SCAN+rVV10 is typically 20 to 40% too narrow, by our tests, and can be under half the real one."]}, "run_times": {"this_property": ["HSE06 single point with band energies (18 atoms, 36 k-points, bands at 2 k-points): 43 s on 16 vCPUs (AMD EPYC).", "r²SCAN+rVV10 single point with independent-particle optics, 2 runs (18 atoms, 4×4×4 k-mesh): 46 s (1 k-point for the optics, 78 empty bands) and 18 min (138 empty bands) on 4 vCPUs (AMD EPYC).", "Together these used 88 vCPU-minutes."]}}